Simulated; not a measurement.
{"material": "PtGa₂ on InP(110)", "family": "semiconductors under one contact", "design": {"semiconductor": "InP", "face": "(110)", "contact": "PtGa2"}, "name": "PtGa₂ on InP(110)", "semiconductor": "InP", "semiconductor_face": "(110)", "contact": "PtGa2", "contact_structure": "fluorite type", "contact_space_group": "Fm-3m", "spin": "none, so any magnetic order is left out", "terminating_element": null, "segregated_element": null, "method": "Periodic cells of alternating semiconductor and contact, each with two interfaces and its own orientation of the contact, which takes the strain. The learned potential PET-MAD chose each cell's endings and arrangement. Our DFT code then relaxed all but the semiconductor's middle in r²SCAN (PAW, 480 eV). A barrier joins r²SCAN's Fermi level to the bulk's HSE06 band edges through the electrostatic potential in that middle, with spin–orbit coupling in the valence edge. It and the interface energy are means of the cell's two interfaces. The interface energy is against the bulk semiconductor and the strained contact, whose strain energy is the learned potential's, at the chemical potentials given, which are in the middle of any range that is left free, and against the pure element for any added atoms. That with no reservoir has each cell at the potentials that favour it least, of those that the two crystals allow. A relaxation has settled once its forces are under 0.12 eV/Å and the next step promises under 0.03 eV, or once they are under 0.35 eV/Å and two steps have gained under 0.03 eV.", "check_against_measurements": {"summary": "The calculated electron barriers were compared with 84 published values, for cleanly laid metals and a few silicides on 16 semiconductors, and their difference between two semiconductors under one contact was 0.42 eV off (root mean square), or 0.38 eV without two partly finished cases. Diamond, SiC, GaN and ZnO were then set aside, as their barriers had been 0.6 to 1.2 eV off in separate checks of changing the contact, and on the other eleven it was 0.30 eV off, against 0.58 eV for predicting none, with barriers that were 0.16 eV too low on average, and nearly 0.4 eV on ZnS, ZnTe and CdTe. The difference between two contacts on one III–V crystal was worse than predicting none, and so was that between two nitrides or other such compounds on Si or Ge. On Ge, counting a later comparison, six of the seven contacts that were calculated under 0.35 eV measure 0.49 to 0.60. The ordered alloys, InAs, GaSb, AlSb, AlP, BP, BAs, BeTe, CdSe, the polar faces of CdS, compound contacts on any of these but Si and Ge, hole barriers, interface energies and the effect of changing the face are unchecked.", "properties": {"electron barrier": {"bar": "missed, with an error in a change of 0.42 eV, against a bar of 0.40 and 1.50 for predicting no change, once two partly finished cases are counted", "least_change_taken_as_resolved": "0.45 eV"}}, "failed": {"a barrier's change between two contacts on one III–V crystal": "an error in a change of 0.22 eV, against a bar of 0.40 and 0.17 for predicting no change", "a barrier's change between two nitrides or other such compounds on Si or Ge": "an error in a change of 0.36 eV, against a bar of 0.40 and 0.26 for predicting no change"}}, "notes": ["every interface is clean and at 0 K; the search lets the outer 3 to 4 Å of each crystal mix, which for a reactive metal can take up most or all of the contact, as that may be only 11 Å thick", "the search is short and can miss the lowest arrangement, and the barriers have no image lowering or band bending", "the k-mesh is shifted to leave out the zone's centre, so states at a band's very edge aren't sampled; a negative barrier means that the Fermi level lies in the band, and its size is rough", "VASP supplied the band edges' small steps from the k-mesh to the true extrema, and the spin–orbit shift"], "electron_barrier_eV": 0.34, "hole_barrier_eV": 1.0, "hse06_band_gap_eV": 1.34, "interface_energy_J_per_m2": 0.73, "interface_energy_with_no_reservoir_J_per_m2": 0.87, "values_are": "means over the cells", "cells_without_a_result": 0, "barrier_standard_error_eV": 0.08, "barrier_standard_error_is": "from the 0.14 eV by which such a contact's cells usually scatter", "chemical_potentials_against_the_elements_eV": {"In": -0.38, "P": -0.38, "Pt": -0.95, "Ga": -0.47}, "cells": [{"contact_face": "(110)", "contact_strains_percent": [-0.5, -0.5], "area_angstrom2": 49.3, "formula": "Ga28In24P24Pt14", "electron_barrier_eV": 0.36, "hole_barrier_eV": 0.97, "interface_energy_J_per_m2": 0.51, "k_mesh": [4, 4, 1], "largest_force_eV_per_angstrom": 0.075, "relaxation_settled": true, "thickest_mixed_layer_angstrom": 0.0, "contact_atoms": 42, "contact_atoms_over_3.6_angstrom_from_the_semiconductors": 30, "structure_from_the_learned_potential": {"lattice_angstrom": [[4.174, 5.904, 0.0], [-4.174, 5.904, 0.0], [-2.114, 2.977, 40.034]], "species": ["Ga", "Ga", "Pt", "Pt", "Ga", "Ga", "Ga", "Ga", "Pt", "Pt", "Ga", "Ga", "P", "P", "In", "In", "In", "In", "P", "P", "P", "P", "In", "In", "In", "In", "P", "P", "In", "In", "P", "P", "In", "In", "P", "P", "In", "In", "P", "P", "In", "In", "P", "P", "In", "In", "P", "P", "In", "In", "P", "P", "P", "P", "In", "In", "In", "In", "P", "P", "Ga", "Ga", "Pt", "Pt", "Ga", "Ga", "Ga", "Ga", "Pt", "Pt", "Ga", "Ga", "Ga", "Ga", "Pt", "Pt", "Ga", "Ga", "Ga", "Ga", "Pt", "Pt", "Ga", "Ga", "Ga", "Ga", "Pt", "Pt", "Ga", "Ga"], "cartesian_positions_angstrom": [[0.013, 5.567, -15.889], [0.013, 11.471, -15.889], [2.098, 7.031, -15.729], [-2.076, 7.031, -15.729], [0.012, 2.631, -15.689], [0.012, 8.535, -15.689], [2.102, 5.533, -13.75], [-2.073, 5.533, -13.75], [0.014, 4.207, -13.702], [0.014, 10.111, -13.702], [2.103, 8.579, -13.606], [-2.072, 8.579, -13.606], [2.102, 7.406, -11.511], [-2.072, 7.406, -11.511], [0.014, 5.85, -11.504], [0.014, 11.753, -11.504], [2.096, 8.874, -9.406], [2.096, 2.97, -9.405], [0.01, 4.438, -9.381], [0.01, 10.342, -9.381], [2.093, 7.384, -7.317], [-2.082, 7.384, -7.316], [0.004, 5.912, -7.295], [4.179, 5.912, -7.295], [-2.087, 8.855, -5.218], [-2.087, 2.952, -5.218], [0.0, 10.331, -5.218], [0.0, 4.428, -5.218], [-4.174, 5.904, -3.131], [0.0, 5.904, -3.131], [-2.087, 7.38, -3.131], [2.087, 7.38, -3.131], [-2.087, 8.855, -1.044], [-2.087, 2.952, -1.044], [0.0, 10.331, -1.044], [0.0, 4.428, -1.044], [-4.174, 5.904, 1.044], [0.0, 5.904, 1.044], [-2.087, 7.38, 1.044], [2.087, 7.38, 1.044], [-2.087, 8.855, 3.131], [-2.087, 2.952, 3.131], [0.0, 10.331, 3.131], [0.0, 4.428, 3.131], [-4.174, 5.904, 5.218], [0.0, 5.904, 5.218], [-2.087, 7.38, 5.218], [2.087, 7.38, 5.218], [2.081, 8.862, 7.295], [-2.095, 8.862, 7.296], [-0.005, 10.333, 7.314], [-0.006, 4.43, 7.314], [2.077, 7.385, 9.378], [-2.097, 7.385, 9.378], [4.164, 5.918, 9.404], [-0.011, 5.917, 9.404], [-2.102, 8.792, 11.504], [2.072, 8.792, 11.504], [-0.015, 10.348, 11.505], [-0.015, 4.444, 11.506], [-0.01, 5.615, 13.597], [-0.01, 11.518, 13.597], [2.074, 7.144, 13.696], [-2.1, 7.144, 13.696], [-0.013, 8.471, 13.755], [-0.013, 2.567, 13.755], [2.075, 5.581, 15.69], [-2.1, 5.581, 15.69], [-0.014, 9.98, 15.728], [-0.014, 4.077, 15.728], [2.076, 8.516, 15.876], [-2.099, 8.516, 15.876], [-0.013, 11.381, 17.882], [-0.013, 5.477, 17.882], [-2.103, 6.966, 17.898], [2.072, 6.966, 17.898], [-0.014, 2.586, 17.875], [-0.014, 8.489, 17.875], [-2.101, 8.428, 20.01], [2.073, 8.428, 20.01], [-0.017, 9.911, 20.016], [-0.017, 4.008, 20.016], [2.072, 5.508, 20.019], [-2.103, 5.508, 20.019], [-0.015, 11.394, 22.141], [-0.015, 5.491, 22.141], [-2.105, 6.981, 22.134], [2.07, 6.981, 22.134], [-0.016, 2.599, 22.161], [-0.016, 8.503, 22.161]]}, "structure_relaxed_in_r2scan": {"lattice_angstrom": [[4.174, 5.904, 0.0], [-4.174, 5.904, 0.0], [-2.118, 2.918, 39.983]], "species": ["Ga", "Ga", "Pt", "Pt", "Ga", "Ga", "Ga", "Ga", "Pt", "Pt", "Ga", "Ga", "P", "P", "In", "In", "In", "In", "P", "P", "P", "P", "In", "In", "In", "In", "P", "P", "In", "In", "P", "P", "In", "In", "P", "P", "In", "In", "P", "P", "In", "In", "P", "P", "In", "In", "P", "P", "In", "In", "P", "P", "P", "P", "In", "In", "In", "In", "P", "P", "Ga", "Ga", "Pt", "Pt", "Ga", "Ga", "Ga", "Ga", "Pt", "Pt", "Ga", "Ga", "Ga", "Ga", "Pt", "Pt", "Ga", "Ga", "Ga", "Ga", "Pt", "Pt", "Ga", "Ga", "Ga", "Ga", "Pt", "Pt", "Ga", "Ga"], "cartesian_positions_angstrom": [[0.013, 5.566, -15.855], [0.013, 11.469, -15.855], [2.1, 7.018, -15.726], [-2.075, 7.018, -15.726], [0.013, 2.621, -15.691], [0.013, 8.525, -15.691], [2.1, 5.504, -13.739], [-2.074, 5.504, -13.739], [0.013, 4.176, -13.689], [0.013, 10.08, -13.689], [2.1, 8.568, -13.623], [-2.074, 8.568, -13.623], [2.099, 7.413, -11.521], [-2.076, 7.413, -11.52], [0.012, 5.849, -11.512], [0.012, 11.753, -11.512], [2.095, 8.873, -9.408], [2.095, 2.97, -9.408], [0.007, 4.441, -9.385], [0.008, 10.345, -9.386], [2.091, 7.391, -7.318], [-2.083, 7.391, -7.318], [0.004, 5.911, -7.3], [4.179, 5.911, -7.3], [-2.087, 8.855, -5.218], [-2.087, 2.952, -5.218], [0.0, 10.331, -5.218], [0.0, 4.428, -5.218], [-4.174, 5.904, -3.131], [0.0, 5.904, -3.131], [-2.087, 7.38, -3.131], [2.087, 7.38, -3.131], [-2.087, 8.855, -1.044], [-2.087, 2.952, -1.044], [0.0, 10.331, -1.044], [0.0, 4.428, -1.044], [-4.174, 5.904, 1.044], [0.0, 5.904, 1.044], [-2.087, 7.38, 1.044], [2.087, 7.38, 1.044], [-2.087, 8.855, 3.131], [-2.087, 2.952, 3.131], [0.0, 10.331, 3.131], [0.0, 4.428, 3.131], [-4.174, 5.904, 5.218], [0.0, 5.904, 5.218], [-2.087, 7.38, 5.218], [2.087, 7.38, 5.218], [2.082, 8.86, 7.302], [-2.091, 8.86, 7.302], [-0.004, 10.34, 7.318], [-0.004, 4.436, 7.318], [2.08, 7.385, 9.386], [-2.096, 7.385, 9.386], [4.167, 5.913, 9.412], [-0.008, 5.914, 9.411], [-2.099, 8.789, 11.514], [2.076, 8.789, 11.514], [-0.011, 10.353, 11.524], [-0.011, 4.45, 11.524], [-0.013, 5.605, 13.627], [-0.012, 11.508, 13.627], [2.075, 7.119, 13.696], [-2.1, 7.119, 13.696], [-0.013, 8.445, 13.744], [-0.013, 2.541, 13.744], [2.074, 5.56, 15.695], [-2.101, 5.56, 15.695], [-0.013, 9.956, 15.733], [-0.013, 4.052, 15.733], [2.074, 8.502, 15.867], [-2.101, 8.502, 15.867], [-0.014, 11.401, 17.841], [-0.014, 5.497, 17.841], [-2.101, 6.984, 17.889], [2.073, 6.984, 17.889], [-0.014, 2.599, 17.88], [-0.014, 8.503, 17.88], [-2.102, 8.444, 20.0], [2.072, 8.444, 20.0], [-0.015, 9.96, 19.999], [-0.015, 4.057, 19.999], [2.072, 5.518, 19.994], [-2.102, 5.518, 19.994], [-0.016, 11.394, 22.157], [-0.016, 5.49, 22.157], [-2.104, 6.974, 22.104], [2.071, 6.974, 22.104], [-0.016, 2.591, 22.112], [-0.016, 8.494, 22.112]]}}, {"contact_face": "(110)", "contact_strains_percent": [-0.5, -0.5], "area_angstrom2": 73.9, "formula": "Ga41In40P39Pt21", "electron_barrier_eV": 0.31, "hole_barrier_eV": 1.03, "interface_energy_J_per_m2": 0.82, "k_mesh": [4, 4, 1], "largest_force_eV_per_angstrom": 0.075, "relaxation_settled": true, "thickest_mixed_layer_angstrom": 0.2, "contact_atoms": 62, "contact_atoms_over_3.6_angstrom_from_the_semiconductors": 42, "structure_from_the_learned_potential": {"lattice_angstrom": [[4.174, 5.904, 0.0], [-8.349, 5.904, 0.0], [1.331, -4.006, 42.371]], "species": ["Pt", "Ga", "Ga", "Pt", "Ga", "Ga", "Ga", "Ga", "Pt", "Ga", "Pt", "Ga", "Ga", "Pt", "Ga", "Ga", "Pt", "Ga", "P", "P", "In", "P", "In", "In", "In", "In", "In", "P", "P", "P", "P", "P", "P", "In", "In", "In", "In", "In", "P", "P", "In", "P", "In", "In", "In", "P", "P", "P", "In", "In", "In", "P", "P", "P", "In", "In", "In", "P", "P", "P", "In", "In", "In", "P", "P", "P", "In", "In", "In", "P", "P", "P", "In", "In", "In", "P", "P", "P", "In", "In", "In", "P", "P", "P", "P", "P", "In", "P", "In", "In", "In", "In", "P", "In", "P", "P", "Ga", "In", "Pt", "Ga", "Ga", "Pt", "Pt", "Ga", "Ga", "Pt", "Ga", "Ga", "Ga", "Ga", "Pt", "Ga", "Ga", "Pt", "Ga", "Ga", "Ga", "Ga", "Ga", "Ga", "Pt", "Pt", "Pt", "Ga", "Ga", "Ga", "Ga", "Ga", "Ga", "Pt", "Pt", "Pt", "Ga", "Ga", "Ga", "Ga", "Ga", "Ga", "Pt", "Pt", "Pt"], "cartesian_positions_angstrom": [[-1.585, 2.568, -18.082], [-5.021, 8.003, -18.049], [0.577, 1.118, -18.022], [-4.302, 10.472, -17.978], [-0.839, 5.028, -17.908], [-3.707, 4.002, -17.89], [-2.234, 8.948, -17.87], [1.856, 5.996, -17.921], [-3.011, 6.446, -17.755], [-0.163, 2.932, -16.001], [-6.341, 7.549, -15.921], [2.664, 4.125, -15.949], [1.294, 7.859, -15.935], [-0.858, 9.445, -15.786], [-7.103, 5.162, -15.848], [-1.512, 6.978, -15.786], [0.506, 5.455, -15.754], [-4.276, 6.176, -15.503], [-4.042, 4.54, -13.704], [-4.183, 10.369, -13.717], [-2.201, 8.75, -13.555], [0.2, 4.529, -13.579], [-1.918, 3.052, -13.573], [-6.248, 8.654, -13.458], [4.142, 5.884, -11.569], [-4.174, 5.851, -11.481], [0.055, 5.965, -11.494], [-2.046, 1.547, -11.501], [-2.086, 7.361, -11.455], [-6.252, 7.293, -11.358], [-4.18, 10.337, -9.436], [-4.153, 4.391, -9.389], [0.029, 4.466, -9.4], [-2.097, 8.863, -9.382], [-2.036, 2.964, -9.38], [2.089, 2.963, -9.344], [-4.172, 11.796, -7.317], [-4.168, 5.896, -7.308], [-2.088, 7.378, -7.306], [2.103, 7.379, -7.306], [0.008, 5.916, -7.296], [-6.256, 7.363, -7.289], [-2.087, 8.855, -5.218], [-6.262, 8.855, -5.218], [-2.087, 2.952, -5.218], [-4.174, 4.428, -5.218], [-4.174, 10.331, -5.218], [0.0, 4.428, -5.218], [-4.174, 5.904, -3.131], [-4.174, 11.807, -3.131], [0.0, 5.904, -3.131], [-2.087, 7.38, -3.131], [-6.262, 7.38, -3.131], [2.087, 7.38, -3.131], [-2.087, 8.855, -1.044], [-6.262, 8.855, -1.044], [-2.087, 2.952, -1.044], [-4.174, 4.428, -1.044], [-4.174, 10.331, -1.044], [0.0, 4.428, -1.044], [-4.174, 5.904, 1.044], [-8.349, 5.904, 1.044], [0.0, 5.904, 1.044], [-2.087, 7.38, 1.044], [-6.262, 7.38, 1.044], [2.087, 7.38, 1.044], [-2.087, 8.855, 3.131], [-6.262, 8.855, 3.131], [-2.087, 2.952, 3.131], [-4.174, 4.428, 3.131], [-4.174, 10.331, 3.131], [0.0, 4.428, 3.131], [-4.174, 5.904, 5.218], [-8.349, 5.904, 5.218], [0.0, 5.904, 5.218], [-2.087, 7.38, 5.218], [-6.262, 7.38, 5.218], [2.087, 7.38, 5.218], [-2.056, 2.979, 7.27], [2.073, 2.973, 7.274], [-2.114, 8.863, 7.298], [-4.175, 4.4, 7.309], [0.012, 4.474, 7.331], [-4.194, 10.341, 7.344], [-6.28, 7.299, 9.281], [-2.054, 1.554, 9.369], [0.039, 5.994, 9.416], [-2.122, 7.36, 9.374], [-4.209, 5.848, 9.418], [4.124, 5.88, 9.48], [-1.904, 3.15, 11.352], [-6.29, 8.622, 11.4], [0.199, 4.548, 11.488], [-2.262, 8.714, 11.493], [-4.238, 10.35, 11.622], [-4.099, 4.508, 11.635], [-4.314, 6.144, 13.444], [1.311, 7.797, 13.709], [0.362, 5.317, 13.742], [-7.213, 5.139, 13.75], [-1.607, 6.941, 13.735], [-0.966, 9.452, 13.734], [-6.391, 7.499, 13.857], [2.566, 4.078, 13.907], [-0.203, 2.866, 14.01], [-3.073, 6.399, 15.732], [-2.299, 8.905, 15.824], [1.744, 5.913, 15.917], [-3.758, 3.946, 15.844], [-0.932, 4.944, 15.919], [-4.378, 10.419, 15.901], [0.524, 1.053, 15.967], [-5.087, 7.942, 15.998], [-1.645, 2.472, 16.117], [-0.234, 2.967, 18.167], [-1.713, 6.906, 17.903], [-3.021, 10.86, 18.028], [1.146, 7.89, 18.166], [-4.374, 5.91, 17.953], [2.548, 4.02, 18.006], [-0.946, 9.35, 17.99], [-6.463, 7.423, 18.101], [0.404, 5.448, 18.074], [-3.727, 3.979, 20.104], [-5.109, 7.901, 20.206], [1.804, 5.915, 20.2], [-2.31, 8.895, 20.124], [0.467, 1.022, 20.195], [-0.936, 4.946, 20.203], [-4.423, 10.368, 20.131], [-1.641, 2.48, 20.29], [-3.018, 6.434, 20.09], [-3.003, 10.84, 22.23], [-0.306, 2.948, 22.451], [-1.647, 6.926, 22.242], [2.527, 3.966, 22.237], [1.181, 7.859, 22.404], [-4.371, 5.979, 22.269], [0.422, 5.409, 22.334], [-0.889, 9.387, 22.219], [-6.518, 7.41, 22.314]]}, "structure_relaxed_in_r2scan": {"lattice_angstrom": [[4.174, 5.904, 0.0], [-8.349, 5.904, 0.0], [1.294, -4.037, 42.313]], "species": ["Pt", "Ga", "Ga", "Pt", "Ga", "Ga", "Ga", "Ga", "Pt", "Ga", "Pt", "Ga", "Ga", "Pt", "Ga", "Ga", "Pt", "Ga", "P", "P", "In", "P", "In", "In", "In", "In", "In", "P", "P", "P", "P", "P", "P", "In", "In", "In", "In", "In", "P", "P", "In", "P", "In", "In", "In", "P", "P", "P", "In", "In", "In", "P", "P", "P", "In", "In", "In", "P", "P", "P", "In", "In", "In", "P", "P", "P", "In", "In", "In", "P", "P", "P", "In", "In", "In", "P", "P", "P", "In", "In", "In", "P", "P", "P", "P", "P", "In", "P", "In", "In", "In", "In", "P", "In", "P", "P", "Ga", "In", "Pt", "Ga", "Ga", "Pt", "Pt", "Ga", "Ga", "Pt", "Ga", "Ga", "Ga", "Ga", "Pt", "Ga", "Ga", "Pt", "Ga", "Ga", "Ga", "Ga", "Ga", "Ga", "Pt", "Pt", "Pt", "Ga", "Ga", "Ga", "Ga", "Ga", "Ga", "Pt", "Pt", "Pt", "Ga", "Ga", "Ga", "Ga", "Ga", "Ga", "Pt", "Pt", "Pt"], "cartesian_positions_angstrom": [[-1.587, 2.627, -18.051], [-4.987, 7.992, -18.023], [0.548, 1.112, -18.02], [-4.285, 10.459, -17.986], [-0.817, 5.062, -17.923], [-3.735, 4.034, -17.833], [-2.23, 8.927, -17.852], [1.903, 6.031, -17.914], [-2.98, 6.443, -17.806], [-0.13, 2.964, -16.016], [-6.362, 7.523, -15.94], [2.607, 4.11, -16.01], [1.279, 7.881, -15.933], [-0.89, 9.386, -15.748], [-7.09, 5.13, -15.859], [-1.59, 6.958, -15.763], [0.479, 5.486, -15.763], [-4.3, 6.09, -15.59], [-4.023, 4.552, -13.718], [-4.192, 10.378, -13.73], [-2.216, 8.742, -13.522], [0.197, 4.508, -13.59], [-1.926, 3.031, -13.577], [-6.236, 8.645, -13.486], [4.146, 5.887, -11.575], [-4.185, 5.842, -11.489], [0.046, 5.963, -11.512], [-2.049, 1.54, -11.495], [-2.096, 7.349, -11.428], [-6.252, 7.3, -11.371], [-4.181, 10.341, -9.438], [-4.155, 4.395, -9.389], [0.023, 4.463, -9.416], [-2.098, 8.866, -9.374], [-2.042, 2.958, -9.383], [2.088, 2.962, -9.356], [-4.172, 11.794, -7.324], [-4.169, 5.897, -7.314], [-2.084, 7.378, -7.3], [2.103, 7.382, -7.3], [0.012, 5.909, -7.308], [-6.26, 7.37, -7.291], [-2.087, 8.855, -5.218], [-6.262, 8.855, -5.218], [-2.087, 2.952, -5.218], [-4.174, 4.428, -5.218], [-4.174, 10.331, -5.218], [0.0, 4.428, -5.218], [-4.174, 5.904, -3.131], [-4.174, 11.807, -3.131], [0.0, 5.904, -3.131], [-2.087, 7.38, -3.131], [-6.262, 7.38, -3.131], [2.087, 7.38, -3.131], [-2.087, 8.855, -1.044], [-6.262, 8.855, -1.044], [-2.087, 2.952, -1.044], [-4.174, 4.428, -1.044], [-4.174, 10.331, -1.044], [0.0, 4.428, -1.044], [-4.174, 5.904, 1.044], [-8.349, 5.904, 1.044], [0.0, 5.904, 1.044], [-2.087, 7.38, 1.044], [-6.262, 7.38, 1.044], [2.087, 7.38, 1.044], [-2.087, 8.855, 3.131], [-6.262, 8.855, 3.131], [-2.087, 2.952, 3.131], [-4.174, 4.428, 3.131], [-4.174, 10.331, 3.131], [0.0, 4.428, 3.131], [-4.174, 5.904, 5.218], [-8.349, 5.904, 5.218], [0.0, 5.904, 5.218], [-2.087, 7.38, 5.218], [-6.262, 7.38, 5.218], [2.087, 7.38, 5.218], [-2.05, 2.977, 7.274], [2.087, 2.973, 7.282], [-2.105, 8.869, 7.292], [-4.166, 4.408, 7.307], [0.02, 4.473, 7.331], [-4.183, 10.352, 7.338], [-6.257, 7.32, 9.302], [-2.041, 1.547, 9.368], [0.055, 5.982, 9.423], [-2.099, 7.347, 9.35], [-4.2, 5.852, 9.417], [4.153, 5.89, 9.478], [-1.892, 3.138, 11.358], [-6.237, 8.637, 11.441], [0.218, 4.535, 11.498], [-2.197, 8.766, 11.425], [-4.199, 10.366, 11.621], [-4.07, 4.534, 11.647], [-4.38, 6.042, 13.565], [1.308, 7.818, 13.732], [0.324, 5.342, 13.748], [-7.239, 5.099, 13.791], [-1.643, 6.936, 13.747], [-1.009, 9.395, 13.732], [-6.427, 7.468, 13.88], [2.479, 4.052, 14.0], [-0.2, 2.886, 14.051], [-3.051, 6.41, 15.769], [-2.307, 8.9, 15.85], [1.756, 5.946, 15.959], [-3.789, 3.974, 15.83], [-0.926, 4.974, 15.937], [-4.399, 10.398, 15.934], [0.477, 1.04, 15.982], [-5.074, 7.926, 15.991], [-1.652, 2.532, 16.139], [-0.228, 2.975, 18.168], [-1.69, 6.927, 17.918], [-3.019, 10.848, 18.044], [1.112, 7.893, 18.133], [-4.364, 5.934, 17.959], [2.543, 4.009, 18.041], [-0.934, 9.39, 17.995], [-6.473, 7.413, 18.081], [0.418, 5.446, 18.097], [-3.712, 3.977, 20.11], [-5.089, 7.911, 20.156], [1.804, 5.907, 20.211], [-2.324, 8.898, 20.107], [0.457, 1.027, 20.177], [-0.955, 4.927, 20.187], [-4.417, 10.385, 20.149], [-1.653, 2.454, 20.251], [-3.012, 6.441, 20.069], [-2.998, 10.844, 22.232], [-0.307, 2.936, 22.391], [-1.641, 6.905, 22.21], [2.511, 3.965, 22.226], [1.161, 7.845, 22.349], [-4.39, 5.965, 22.215], [0.408, 5.393, 22.312], [-0.909, 9.374, 22.199], [-6.5, 7.416, 22.262]]}}, {"contact_face": "(100)", "contact_strains_percent": [5.5, -0.5], "area_angstrom2": 73.9, "formula": "Ga34In39P39Pt20", "electron_barrier_eV": 0.34, "hole_barrier_eV": 1.0, "interface_energy_J_per_m2": 0.86, "k_mesh": [4, 2, 1], "largest_force_eV_per_angstrom": 0.054, "relaxation_settled": true, "thickest_mixed_layer_angstrom": 0.0, "contact_atoms": 54, "contact_atoms_over_3.6_angstrom_from_the_semiconductors": 30, "structure_from_the_learned_potential": {"lattice_angstrom": [[0.0, 5.904, 0.0], [-12.523, 0.0, 0.0], [-2.145, 0.044, 39.961]], "species": ["Pt", "Pt", "Pt", "Pt", "Ga", "Ga", "Ga", "Ga", "Ga", "Ga", "Ga", "Ga", "Pt", "Pt", "Pt", "Pt", "Ga", "P", "P", "In", "In", "In", "P", "In", "P", "P", "In", "P", "In", "P", "In", "P", "In", "In", "P", "In", "P", "P", "In", "P", "In", "In", "In", "In", "P", "P", "P", "In", "In", "In", "P", "P", "P", "In", "In", "In", "P", "P", "P", "In", "In", "In", "P", "P", "P", "In", "In", "In", "P", "P", "P", "In", "In", "In", "P", "P", "P", "P", "In", "In", "P", "In", "P", "In", "P", "In", "P", "P", "In", "P", "In", "In", "In", "P", "P", "Ga", "Pt", "Pt", "Pt", "Pt", "Ga", "Ga", "Ga", "Ga", "Ga", "Ga", "Ga", "Ga", "Pt", "Pt", "Pt", "Pt", "Ga", "Ga", "Ga", "Ga", "Ga", "Ga", "Ga", "Ga", "Pt", "Pt", "Pt", "Pt", "Ga", "Ga", "Ga", "Ga", "Ga", "Ga", "Ga", "Ga"], "cartesian_positions_angstrom": [[-11.758, 0.404, -18.244], [-2.395, 3.339, -18.206], [-8.624, 3.363, -18.129], [-5.466, 0.388, -18.055], [-0.84, 4.879, -16.879], [-3.706, 4.989, -16.785], [-10.176, 4.887, -16.81], [-0.78, 1.844, -16.744], [-6.979, 1.987, -16.66], [-10.285, 1.951, -16.695], [-7.136, 4.92, -16.635], [-3.848, 1.87, -16.578], [-5.329, 3.597, -15.444], [-11.936, 3.467, -15.367], [-8.665, 0.51, -15.242], [-2.206, 0.444, -15.203], [-10.649, 5.332, -14.151], [-3.699, 4.695, -14.062], [-0.487, 5.166, -13.904], [-6.972, 2.311, -13.8], [-1.907, 2.789, -13.756], [-10.091, 2.427, -13.705], [-8.416, 4.649, -13.497], [-4.115, 5.874, -11.741], [-6.242, 1.422, -11.519], [-2.094, 1.574, -11.485], [-0.049, 0.067, -11.416], [-10.407, 1.448, -11.36], [-8.315, 5.857, -11.253], [-4.169, 4.499, -9.511], [-6.184, 2.937, -9.444], [-0.013, 4.432, -9.386], [-2.126, 2.989, -9.384], [-10.449, 2.974, -9.335], [-8.309, 4.343, -9.26], [-4.172, 5.886, -7.335], [-6.23, 1.488, -7.327], [-2.1, 1.486, -7.315], [-0.014, 5.916, -7.294], [-10.436, 1.459, -7.286], [-8.32, 0.026, -7.268], [-10.436, 2.952, -5.218], [-6.262, 2.952, -5.218], [-2.087, 2.952, -5.218], [0.0, 4.428, -5.218], [-8.349, 4.428, -5.218], [-4.174, 4.428, -5.218], [-8.349, 0.0, -3.131], [-4.174, 0.0, -3.131], [0.0, 0.0, -3.131], [-10.436, 1.476, -3.131], [-6.262, 1.476, -3.131], [-2.087, 1.476, -3.131], [-6.262, 2.952, -1.044], [-2.087, 2.952, -1.044], [-10.436, 2.952, -1.044], [-8.349, 4.428, -1.044], [-4.174, 4.428, -1.044], [0.0, 4.428, -1.044], [-4.174, 0.0, 1.044], [0.0, 0.0, 1.044], [-8.349, 0.0, 1.044], [-6.262, 1.476, 1.044], [-2.087, 1.476, 1.044], [-10.436, 1.476, 1.044], [-2.087, 2.952, 3.131], [-10.436, 2.952, 3.131], [-6.262, 2.952, 3.131], [-4.174, 4.428, 3.131], [0.0, 4.428, 3.131], [-8.349, 4.428, 3.131], [0.0, 0.0, 5.218], [-8.349, 0.0, 5.218], [-4.174, 0.0, 5.218], [-2.087, 1.476, 5.218], [-10.436, 1.476, 5.218], [-6.262, 1.476, 5.218], [-4.15, 4.323, 7.2], [-6.296, 2.971, 7.277], [-10.497, 2.982, 7.288], [-8.384, 4.423, 7.31], [-2.017, 2.922, 7.34], [-0.011, 4.5, 7.401], [-4.158, 5.85, 9.184], [-6.256, 1.434, 9.287], [-8.428, 0.064, 9.336], [-10.472, 1.571, 9.394], [-2.086, 1.415, 9.425], [-12.487, 5.861, 9.644], [-4.267, 4.637, 11.421], [-5.942, 2.424, 11.626], [-10.291, 2.78, 11.672], [-2.816, 2.294, 11.713], [-8.866, 5.162, 11.819], [-12.079, 4.688, 11.972], [-6.503, 5.328, 12.067], [-10.595, 0.434, 13.116], [-4.519, 0.501, 13.158], [-7.798, 3.464, 13.281], [-1.183, 3.586, 13.357], [-12.229, 1.865, 14.499], [-2.986, 4.915, 14.55], [-6.143, 1.948, 14.606], [-2.844, 1.988, 14.575], [-9.171, 1.845, 14.654], [-6.041, 4.886, 14.726], [-12.1, 4.989, 14.704], [-9.226, 4.875, 14.794], [-1.331, 0.394, 15.98], [-4.489, 3.365, 16.046], [-10.782, 3.34, 16.124], [-7.623, 0.408, 16.155], [-6.018, 1.877, 17.507], [-2.884, 4.812, 17.448], [-12.303, 1.811, 17.489], [-9.165, 4.789, 17.582], [-2.945, 1.822, 17.438], [-12.367, 4.823, 17.532], [-9.238, 1.853, 17.544], [-6.094, 4.761, 17.526], [-7.634, 3.269, 18.989], [-4.5, 0.33, 18.9], [-1.372, 3.265, 18.896], [-10.757, 0.331, 18.981], [-6.133, 4.854, 20.348], [-3.008, 1.88, 20.333], [-12.38, 4.788, 20.351], [-9.228, 1.849, 20.444], [-2.897, 4.802, 20.294], [-12.267, 1.889, 20.372], [-9.139, 4.826, 20.43], [-6.037, 1.826, 20.394]]}, "structure_relaxed_in_r2scan": {"lattice_angstrom": [[0.0, 5.904, 0.0], [-12.523, 0.0, 0.0], [-2.132, -0.066, 39.882]], "species": ["Pt", "Pt", "Pt", "Pt", "Ga", "Ga", "Ga", "Ga", "Ga", "Ga", "Ga", "Ga", "Pt", "Pt", "Pt", "Pt", "Ga", "P", "P", "In", "In", "In", "P", "In", "P", "P", "In", "P", "In", "P", "In", "P", "In", "In", "P", "In", "P", "P", "In", "P", "In", "In", "In", "In", "P", "P", "P", "In", "In", "In", "P", "P", "P", "In", "In", "In", "P", "P", "P", "In", "In", "In", "P", "P", "P", "In", "In", "In", "P", "P", "P", "In", "In", "In", "P", "P", "P", "P", "In", "In", "P", "In", "P", "In", "P", "In", "P", "P", "In", "P", "In", "In", "In", "P", "P", "Ga", "Pt", "Pt", "Pt", "Pt", "Ga", "Ga", "Ga", "Ga", "Ga", "Ga", "Ga", "Ga", "Pt", "Pt", "Pt", "Pt", "Ga", "Ga", "Ga", "Ga", "Ga", "Ga", "Ga", "Ga", "Pt", "Pt", "Pt", "Pt", "Ga", "Ga", "Ga", "Ga", "Ga", "Ga", "Ga", "Ga"], "cartesian_positions_angstrom": [[-11.739, 0.457, -18.211], [-2.436, 3.386, -18.248], [-8.559, 3.411, -18.088], [-5.476, 0.462, -18.008], [-0.799, 4.843, -16.938], [-3.704, 5.026, -16.776], [-10.194, 4.889, -16.819], [-0.828, 1.886, -16.791], [-7.005, 1.981, -16.604], [-10.258, 1.993, -16.686], [-7.089, 4.947, -16.598], [-3.743, 1.844, -16.61], [-5.254, 3.545, -15.457], [-11.987, 3.395, -15.344], [-8.67, 0.53, -15.237], [-2.098, 0.365, -15.236], [-10.629, 5.27, -14.219], [-3.633, 4.662, -14.095], [-0.413, 5.145, -13.857], [-6.987, 2.345, -13.816], [-1.837, 2.731, -13.804], [-10.112, 2.379, -13.686], [-8.453, 4.631, -13.479], [-4.141, 5.844, -11.778], [-6.271, 1.421, -11.539], [-2.12, 1.554, -11.511], [-0.078, 0.048, -11.395], [-10.444, 1.445, -11.335], [-8.356, 5.867, -11.26], [-4.187, 4.499, -9.526], [-6.202, 2.935, -9.458], [-0.04, 4.419, -9.372], [-2.15, 2.97, -9.403], [-10.462, 2.984, -9.326], [-8.325, 4.352, -9.269], [-4.184, 5.882, -7.345], [-6.239, 1.492, -7.33], [-2.114, 1.486, -7.316], [-0.027, 5.916, -7.297], [-10.447, 1.459, -7.283], [-8.327, 0.026, -7.272], [-10.436, 2.952, -5.218], [-6.262, 2.952, -5.218], [-2.087, 2.952, -5.218], [0.0, 4.428, -5.218], [-8.349, 4.428, -5.218], [-4.174, 4.428, -5.218], [-8.349, 0.0, -3.131], [-4.174, 0.0, -3.131], [0.0, 0.0, -3.131], [-10.436, 1.476, -3.131], [-6.262, 1.476, -3.131], [-2.087, 1.476, -3.131], [-6.262, 2.952, -1.044], [-2.087, 2.952, -1.044], [-10.436, 2.952, -1.044], [-8.349, 4.428, -1.044], [-4.174, 4.428, -1.044], [0.0, 4.428, -1.044], [-4.174, 0.0, 1.044], [0.0, 0.0, 1.044], [-8.349, 0.0, 1.044], [-6.262, 1.476, 1.044], [-2.087, 1.476, 1.044], [-10.436, 1.476, 1.044], [-2.087, 2.952, 3.131], [-10.436, 2.952, 3.131], [-6.262, 2.952, 3.131], [-4.174, 4.428, 3.131], [0.0, 4.428, 3.131], [-8.349, 4.428, 3.131], [0.0, 0.0, 5.218], [-8.349, 0.0, 5.218], [-4.174, 0.0, 5.218], [-2.087, 1.476, 5.218], [-10.436, 1.476, 5.218], [-6.262, 1.476, 5.218], [-4.157, 4.334, 7.209], [-6.302, 2.982, 7.271], [-10.515, 2.966, 7.306], [-8.401, 4.414, 7.297], [-2.026, 2.919, 7.351], [-0.024, 4.504, 7.41], [-4.192, 5.862, 9.191], [-6.288, 1.432, 9.266], [-8.453, 0.046, 9.319], [-10.493, 1.553, 9.42], [-2.107, 1.417, 9.45], [-12.507, 5.828, 9.679], [-4.303, 4.621, 11.408], [-5.962, 2.373, 11.617], [-10.218, 2.721, 11.722], [-2.835, 2.328, 11.732], [-8.793, 5.138, 11.78], [-12.011, 4.655, 12.008], [-6.483, 5.264, 12.142], [-10.483, 0.357, 13.158], [-4.522, 0.522, 13.163], [-7.844, 3.392, 13.269], [-1.11, 3.54, 13.372], [-12.133, 1.833, 14.53], [-2.945, 4.932, 14.524], [-6.125, 1.977, 14.614], [-2.855, 1.976, 14.526], [-9.206, 1.873, 14.709], [-6.053, 4.88, 14.743], [-12.089, 5.016, 14.702], [-9.193, 4.829, 14.862], [-1.338, 0.457, 15.937], [-4.421, 3.401, 16.009], [-10.826, 3.373, 16.174], [-7.606, 0.442, 16.138], [-6.005, 1.942, 17.429], [-2.852, 4.858, 17.424], [-12.315, 1.812, 17.514], [-9.168, 4.834, 17.588], [-2.92, 1.864, 17.404], [-12.382, 4.907, 17.517], [-9.23, 1.882, 17.529], [-6.08, 4.775, 17.481], [-7.608, 3.311, 18.955], [-4.503, 0.384, 18.801], [-1.351, 3.327, 18.851], [-10.763, 0.38, 19.006], [-6.096, 4.88, 20.289], [-2.943, 1.862, 20.276], [-12.317, 4.755, 20.328], [-9.159, 1.838, 20.404], [-2.939, 4.814, 20.22], [-12.304, 1.918, 20.373], [-9.134, 4.826, 20.38], [-6.082, 1.781, 20.299]]}}], "notes_on_the_results": {"notes": ["the search could add or remove atoms at the chemical potentials given, as if from a reservoir, and the interface energy includes what that gained; had the two crystals been their only source, with pure elements left over, the same cells would give 0.87 J/m², or less if those elements reacted in turn"]}, "run_times": ["structure search with the learned potential PET-MAD, 3 runs (90 to 141 atoms): 555 to 828 s each on 16 vCPUs (AMD EPYC).", "r²SCAN relaxation in our DFT code, 3 runs (90 to 141 atoms): 53 to 191 s each on 16 vCPUs (AMD EPYC, Intel Xeon).", "r²SCAN single point in our DFT code (90 atoms): 335 s on 16 vCPUs (Intel Xeon).", "r²SCAN single point in our DFT code, 2 runs (132 to 141 atoms): 86 to 302 s each on 16 vCPUs (AMD EPYC)."]}